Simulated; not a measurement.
{"formula": "NaBH4", "space_group": "P4_2/nmc", "property": "point defect", "of": {"defect": "Sr on Na's site"}, "method": {"name": "HSE06 supercell at one k-point, with the atoms held where r²SCAN left them after a search in PBEsol, and corrected for its size", "program": "VASP 6.6.1, with our DFT code for the band gap and the permittivities, and pydefect 0.10.1 for the correction"}, "notes": ["Charges from +1 to −3 were calculated, in a supercell of 96 atoms whose images lie 10.4 Å apart. There, at one mean-value k-point, away from Γ, VASP relaxed 21 defect structures with PBEsol, and then, with r²SCAN, the best at each charge that the defect held. A relaxation stops, often at its first step in the second functional, once it is predicted to gain under 4 meV more in the first or 8 meV in the second, and that gain is counted. One that runs out of steps may have up to 50 meV left. The size correction (after Kumagai and Oba) uses a static permittivity of 4.9 to 7.6 by axis.", "Only the nearest neighbours are listed, so longer bonds may be left out.", "The remaining notes are on the crystal's structure and ground state.", "The gap in r²SCAN is typically 20 to 30% too narrow, by our tests."], "caution": "Some of these results are doubtful; see the notes after them.", "values": {"host_band_gap_eV": 7.62, "stable_charges": [1, 0, -1], "transition_levels": [{"charges": "+1/0", "above_valence_band_eV": 6.56, "below_conduction_band_eV": 1.06}, {"charges": "0/-1", "above_valence_band_eV": 7.22, "below_conduction_band_eV": 0.39}]}, "structure": {"origin_choice": 2, "cell": {"a": 4.294, "c": 5.802}, "sites": [["Na", "2a", 0.75, 0.25, 0.75], ["B", "2b", 0.75, 0.25, 0.25], ["H", "8g", 0.25, 0.5175, 0.6295]], "relaxed_in": "r²SCAN", "starting_structure": "a calculated one from the Materials Project"}, "ground_state": {"method": "r²SCAN", "program": "our DFT code", "energy_above_hull_meV_per_atom": 0, "magnetic_order": "none"}, "notes_on_the_results": {"notes": ["VASP then ran HSE06 on three of the defect's structures and on the perfect cell, with the atoms held. Those are the states that were stable in r²SCAN or might become so, and the hybrid hasn't tested any other charge. The valence-band top is the perfect cell's highest level, moved by r²SCAN's step from its k-point to the true top, and the gap of 7.6 eV is HSE06's by our DFT code.", "As the Fermi level rises through the gap, the defect's charge goes from +1 to 0, then −1. (+1/0) lies 6.56 eV above the valence-band top and 1.06 eV below the conduction-band bottom. (0/−1) lies 7.22 eV above the valence-band top and 0.39 eV below the conduction-band bottom.", "Counting from the valence-band top, the study from r²SCAN's energies, in the same gap, has (+1/0) at 6.46 eV; (0/−1) at 7.10 eV.", "At a charge of +1, it has 12 H at 2.48 to 2.54 Å and 5 B at 2.96 to 3.02 Å, where Na had 12 H at 2.42 to 2.53 Å and 5 B at 2.90 to 3.04 Å. At a charge of 0, with one unpaired electron and 54% of the atoms' spin on one Sr, it has 12 H at 2.49 to 2.56 Å and 2 B at 2.97 Å, where Na had 12 H at 2.42 to 2.53 Å and 2 B at 2.90 Å. At a charge of −1, it has 12 H at 2.49 to 2.56 Å and 2 B at 2.97 Å, where Na had 12 H at 2.42 to 2.53 Å and 2 B at 2.90 Å.", "HSE06 often makes so wide a gap too narrow, by a few tenths of an eV or, in the widest, by over 2 eV, so levels may lie further from one edge or both than is given, and one just inside the true gap may be missed."], "on_the_method": {"known_error": "Twenty donors' levels were 0.13 eV from measured ones on average, but the eight deeper than 0.1 eV were 0.3 off and the worst 1.2."}}, "run_times": {"this_property": ["Our DFT code, r²SCAN single point, 2 runs (12 atoms): 5 s (96 k-points) and 5 s (360 k-points) on 4 vCPUs (Intel Xeon).", "Our DFT code, HSE06 single point with band energies (12 atoms, 54 k-points, bands at 4 k-points): 10 s on 16 vCPUs (AMD EPYC).", "Our DFT code, r²SCAN single point with band energies (12 atoms, 245 k-points, bands at 4 k-points): 4 s on 4 vCPUs (AMD EPYC).", "Our DFT code, r²SCAN DFPT Γ-point phonons, permittivity and Born charges with their ground state (12 atoms, 96 k-points, further k-points of its own for the field's response): 17 s on 4 vCPUs (Intel Xeon Platinum 8488C).", "pydefect, finite-size charge corrections, 26 runs: 2 to 3 s each on 4 vCPUs, summing to 61 s.", "Its runs, timed or not, include those on the perfect crystal, and the semilocal search for the defect's structures."]}}